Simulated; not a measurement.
{"formula": "Al2SbAs", "space_group": "I-42d", "property": "point defect", "of": {"defect": "Ni on Al's site"}, "method": {"name": "HSE06 supercell at one k-point, with the atoms held where r²SCAN+rVV10 left them after a search in PBEsol, and corrected for its size", "program": "VASP 6.6.1, with our DFT code for the band gap and the permittivities, and pydefect 0.10.1 for the correction", "known_error": "Twelve levels of V to Ni in five semiconductors, none an oxide or halide, lay 0.2 eV too near the valence band on average and up to 0.75."}, "notes": ["Charges from +3 to −3 were calculated, in a supercell of 48 atoms whose images lie 11.1 Å apart. There, at one mean-value k-point, away from Γ, VASP relaxed 31 defect structures with PBEsol, and then, with r²SCAN+rVV10, the best at each charge that the defect held. A relaxation stops, often at its first step in the second functional, once it is predicted to gain under 4 meV more in the first or 8 meV in the second, and that gain is counted. One that runs out of steps may have up to 50 meV left. The size correction (after Kumagai and Oba) uses a static permittivity of 11.0 to 11.1 by axis.", "Only the nearest neighbours are listed, so longer bonds may be left out.", "The remaining notes are on the crystal's structure and ground state.", "The gap in r²SCAN+rVV10 is typically 20 to 30% too narrow, by our tests.", "With spin–orbit coupling a gap in r²SCAN+rVV10 is usually too narrow, so it needn't be nearer the real one than the gap without."], "caution": "Some of these results are doubtful; see the notes after them.", "values": {"host_band_gap_eV": 1.83, "stable_charges": [0, -1, -2], "transition_levels": [{"charges": "0/-1", "above_valence_band_eV": 0.34, "below_conduction_band_eV": 1.49}, {"charges": "-1/-2", "above_valence_band_eV": 1.64, "below_conduction_band_eV": 0.19}]}, "structure": {"cell": {"a": 5.914, "c": 11.784}, "sites": [["Al", "8d", 0.2763, 0.25, 0.125], ["Sb", "4a", 0, 0, 0], ["As", "4b", 0, 0, 0.5]], "relaxed_in": "r²SCAN+rVV10", "starting_structure": "a calculated one from the Alexandria database"}, "ground_state": {"method": "r²SCAN+rVV10", "program": "our DFT code", "energy_above_hull_meV_per_atom": 18, "magnetic_order": "none"}, "notes_on_the_results": {"notes": ["VASP then ran HSE06 on six of the defect's structures and on the perfect cell, with the atoms held. Those are the states that were stable in r²SCAN or might become so, and the hybrid hasn't tested any other charge. The valence-band top is the perfect cell's highest level, moved by r²SCAN's step from its k-point to the true top, and the gap of 1.8 eV is HSE06's by our DFT code. These values leave out spin–orbit coupling, which narrows the ground state's gap by 0.14 eV.", "As the Fermi level rises through the gap, the defect's charge goes from 0 to −1, then −2. (0/−1) lies 0.34 eV above the valence-band top and 1.49 eV below the conduction-band bottom. (−1/−2) lies 1.64 eV above the valence-band top and 0.19 eV below the conduction-band bottom. No positive state was found to be stable in the gap (though the crossing (+1/0) lies only 0.27 eV inside the valence band).", "Counting from the valence-band top, the study from r²SCAN+rVV10's energies, in the same gap, has (+1/0) at 0.05 eV; (0/−1) at 0.64 eV; (−1/−2) at 1.67 eV.", "At a charge of −1, with two unpaired electrons and 84% of the atoms' spin on one Ni, it has 2 As at 2.35 Å and 2 Sb at 2.57 Å, where Al had 2 As at 2.47 Å and 2 Sb at 2.65 Å. At a charge of −2, with one unpaired electron and 95% of the atoms' spin on one Ni, it has 2 As at 2.33 Å and 2 Sb at 2.53 Å, where Al had 2 As at 2.47 Å and 2 Sb at 2.65 Å. At a charge of 0, with three unpaired electrons and 63% of the atoms' spin on one Ni, it has 2 As at 2.36 Å and 2 Sb at 2.54 Å, where Al had 2 As at 2.47 Å and 2 Sb at 2.65 Å.", "Where Ni has a partly filled d or f shell, its levels are less sure, since its structures and spins are r²SCAN's, and a hybrid too can misplace such a shell. That near the conduction-band bottom, and at so high a charge, (−1/−2) may not lie in the gap at all, given the error of the correction for the cell's size."]}, "run_times": {"this_property": ["Our DFT code, r²SCAN single point, 2 runs (8 atoms): 6 s (75 k-points) and 6 s (200 k-points) on 4 vCPUs.", "Our DFT code, r²SCAN single point with band energies, 3 runs (8 atoms): from 7 s (75 k-points, bands at 49 k-points) to 8 s (5×5×5 k-mesh, bands at 4 k-points) on 4 vCPUs, summing to 22 s.", "Our DFT code, HSE06 single point with band energies (8 atoms, 75 k-points, bands at 2 k-points): 37 s on 16 vCPUs (AMD EPYC).", "Our DFT code, r²SCAN DFPT Γ-point phonons, permittivity and Born charges with their ground state (8 atoms, 75 k-points, 7×7×7 k-mesh for the density and further k-points of its own for the field's response): 34 s on 16 vCPUs (AMD EPYC).", "pydefect, finite-size charge corrections, 38 runs: 2 to 4 s each on 4 vCPUs (AMD EPYC), summing to 1.8 min.", "Its runs, timed or not, include those on the perfect crystal, and the semilocal search for the defect's structures."]}}